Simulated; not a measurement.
{"formula": "Nb2Cu", "space_group": "P4/nmm", "property": "plasma frequency and Fermi velocity", "method": {"name": "r²SCAN", "program": "The DFT code and BoltzTraP2 26.3.1", "known_error": "In our tests on 28 metals, its plasma frequencies missed the measured ones by 13% in the median and were mostly too high, most of all in the magnets Fe and FeSn, at 1.7 and 2.6 times the measured."}, "notes": ["BoltzTraP2 interpolated the bands from 480 irreducible k-points. The sums over the Fermi surface are at 300 K, without spin–orbit coupling. The plasma frequency is Drude's, unscreened. All electrons are taken to have one mean free path λ, which isn't calculated. Correlations that make electrons heavier are left out."], "structure": {"origin_choice": 2, "cell": {"a": 3.267, "c": 9.041}, "sites": [["Nb", "2c", 0.25, 0.25, 0.0891], ["Nb", "2c", 0.25, 0.25, 0.7269], ["Cu", "2c", 0.25, 0.25, 0.4321]], "relaxed_in": "r²SCAN", "starting_structure": "a calculated one from the Alexandria database"}, "values": {"plasma_frequency_eV": 4.95, "rms_fermi_velocity_1e5_m_per_s": 4.69, "resistivity_times_mean_free_path_1e-16_ohm_m2": 10.1, "lowest_plasma_frequency_eV": 4.22, "highest_plasma_frequency_eV": 5.27, "resistivity_times_mean_free_path_along_best_axis_1e-16_ohm_m2": 8.71, "resistivity_times_mean_free_path_along_worst_axis_1e-16_ohm_m2": 14.8}, "ground_state": {"method": "r²SCAN", "program": "dft", "energy_above_hull_meV_per_atom": 57, "magnetic_order": "none"}, "notes_on_the_results": {"notes": ["The plasma frequency is 5.27 eV in the ab plane and 4.22 along c, with a root mean square of 4.95. On their own k-mesh, these sums have 0.68 states per eV and atom at the Fermi level.", "The resistivity times λ is 8.71 × 10⁻¹⁶ Ω m² in the ab plane and 14.8 along c, with a harmonic mean of 10.1.", "The remaining notes are on the crystal's structure and ground state.", "Another structure of this formula, one from Alexandria in space group Fmmm, lies 16 meV per atom below the crystal."]}, "run_times": {"this_property": ["r²SCAN single point with band energies, 4 runs (6 atoms, 432 k-points): from 14 s (bands at 84 k-points) to 30 s (bands at 320 k-points) on 4 vCPUs (Intel Xeon), summing to 91 s.", "r²SCAN single point with band energies (6 atoms, 432 k-points, bands at 480 k-points): 18 s on 16 vCPUs (AMD EPYC).", "BoltzTraP2, band interpolation and Boltzmann transport, 3 runs (6 atoms, 7 bands): from 5 s (84 irreducible k-points) to 7 s (480 irreducible k-points) on 4 vCPUs (AMD EPYC), summing to 17 s.", "Together these used 12 vCPU-minutes."]}}